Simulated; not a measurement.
{"formula": "CaAgCrCl6", "space_group": "P-31c", "property": "refractive index and optical absorption", "method": {"name": "r²SCAN+U by independent particles, moved to HSE06's gap, without excitons, local fields, phonons or spin–orbit coupling", "program": "dft", "known_error": "We have no test on magnets, and in our tests on 54 other crystals with direct gaps over 1.2 eV, it missed the refractive index measured below the gap by 3% on average."}, "notes": ["In a magnet one shift for all transitions is crude, and those within an ion's own shell, which colour many such crystals, are missing.", "The onsets share the error of HSE06's gap. In our tests on 44 magnetic insulators of 3d metals, HSE06 missed the measured gap, mostly an edge of absorption, by 0.7 eV on average, and was usually too wide.", "Coordinates of k are in the reciprocal axes of the conventional cell.", "The remaining notes are on the crystal's structure and ground state.", "In our tests on five chlorides and bromides, the gap in r²SCAN with a U was up to 1.5 eV too narrow.", "r²SCAN+U can choose the wrong magnetic order, or give one to a crystal that really has none."], "values": {"refractive_index_at_long_wavelengths": 1.9, "electronic_permittivity": 3.61, "refractive_index_at_589_nm": 1.97, "refractive_index_at_589_nm_by_polarisation": {"across c": 1.97, "along c": 1.96}, "birefringence_at_long_wavelengths": 0.009, "birefringence_at_589_nm": 0.005, "abbe_number": 16, "onset_of_direct_absorption_at_1_per_μm_eV": 3.41, "onset_above_band_gap_eV": 0.16, "onset_of_direct_absorption_at_10_per_μm_eV": 3.47, "direct_absorption_at_589_nm_per_μm": 0, "efficiency_of_an_ideal_solar_cell_0.5_μm_thick_by_direct_absorption_percent": 1.7}, "structure": {"cell": {"a": 6.568, "c": 11.603}, "sites": [["Ag", "2b", 0, 0, 0], ["Ca", "2c", "1/3", "2/3", 0.25], ["Cr", "2d", "2/3", "1/3", 0.25], ["Cl", "12i", 0.0405, 0.3717, 0.6307]], "relaxed_in": "r²SCAN+U (U = 1 eV on Cr)", "starting_structure": "a calculated one from the Alexandria database"}, "ground_state": {"method": "r²SCAN+U", "program": "dft", "energy_above_hull_meV_per_atom": 26, "magnetic_order": "ferromagnetic"}, "notes_on_the_results": {"notes": ["Every transition is moved up by 1.18 eV, which makes the least direct gap 3.26 eV, as in HSE06. That is also its band gap, to within 0.02 eV.", "The transition across r²SCAN+U's least direct gap, at a point near k = (0.65, −0.3, 0.36), is forbidden or nearly so: its Kane energy 2|p|²/m is under 0.01 eV. The first transition at that point whose mean Kane energy is 1 eV or more lies 0.33 eV higher.", "Up to 10 eV, the mean ε₂, smoothed by 0.1 eV, has peaks of 2.5 at 3.6 eV, 2.4 at 5.2 eV, 3.5 at 6.7 eV and 2.9 at 8.7 eV."]}, "run_times": {"this_property": ["HSE06 single point with band energies (18 atoms, 32 k-points, bands at 3 k-points, spin-polarised): 96 s on 16 vCPUs (Intel Xeon).", "r²SCAN+U single point with independent-particle optics (18 atoms, 144 k-points, 188 bands, k·p interpolation between the k-points, spin-polarised): 81 s on 16 vCPUs (Intel Xeon).", "r²SCAN+U single point with independent-particle optics (18 atoms, 144 k-points, 1 k-point for the optics, 51 empty bands, spin-polarised): 45 s on 16 vCPUs (Intel Xeon).", "Together these used 59 vCPU-minutes."]}}